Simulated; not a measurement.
{"series": "Capture at the levels of Hf_Al–Zn_Al in α-Al₂O₃", "what_changes": "the charge", "about": "These values are gathered from the members' own records, and the series may have further members that aren't given here. A pair of members is compared in the methods that have both. The methods disagree on it if two put it in opposite orders, each by more than any stated margin, and it's otherwise too close to tell if one is within that margin. Signs are counted likewise. A percentage is null where the mean size is within the margin. Agreement between methods doesn't show that they're right.", "quantities": [{"quantity": "the level above the valence band, in eV", "methods_and_checks": ["DFT, in supercells of 120 to 224 sites, with the screened hybrid HSE06, r²SCAN with 1/ε∞ of exact exchange (DD-r²SCAN), the middle-range hybrid HISS and plain r²SCAN. Each has its own band edges and its own curves, along the line between the two charges' minima. A small v is a vacancy. HSE06's levels passed their lab check, missing 55 measured ones, mostly in Si, Ge and GaN, by 0.13 eV on average (10% of the gap), while HISS's and r²SCAN's failed it. HSE06's differences within a host missed by 0.14 eV, nearly their own mean size, its only three in oxides were about 0.4 eV too shallow, and no gate oxide or silicon nitride was checked."], "members": [{"member": "(+1/0)", "HSE06": 0.4, "DD-r²SCAN": 1.23, "HISS": 0.7, "r²SCAN": 0.16}, {"member": "(0/-1)", "note": "Its own record has further notes.", "HSE06": 7.35, "DD-r²SCAN": 8.36, "HISS": 8.01, "r²SCAN": 6.49}, {"member": "(-1/-2)", "note": "Its own record has further notes.", "HSE06": 7.66, "DD-r²SCAN": 9.0, "HISS": 8.51, "r²SCAN": 6.84}], "agreement": {"margin": 0.03, "all methods": {"on_each_member's_sign": {"agree": 3, "disagree": 0}, "on_each_pair's_order": {"agree": 3, "disagree": 0}}, "DD-r²SCAN against HSE06": {"on_each_member's_sign": {"agree": 3, "disagree": 0}, "on_each_pair's_order": {"agree": 3, "disagree": 0}, "mean_difference": 1.06, "mean_absolute_difference_as_percent_of_the_mean_size": 20.6, "mean_absolute_difference_in_changes_between_members_as_percent_of_their_mean_size": 7.0}, "HISS against HSE06": {"on_each_member's_sign": {"agree": 3, "disagree": 0}, "on_each_pair's_order": {"agree": 3, "disagree": 0}, "mean_difference": 0.603, "mean_absolute_difference_as_percent_of_the_mean_size": 11.7, "mean_absolute_difference_in_changes_between_members_as_percent_of_their_mean_size": 7.6}, "r²SCAN against HSE06": {"on_each_member's_sign": {"agree": 3, "disagree": 0}, "on_each_pair's_order": {"agree": 3, "disagree": 0}, "mean_difference": -0.64, "mean_absolute_difference_as_percent_of_the_mean_size": 12.5, "mean_absolute_difference_in_changes_between_members_as_percent_of_their_mean_size": 8.5}}}, {"quantity": "the mean of the two charges' relaxation energies, in eV", "methods_and_checks": ["DFT, in supercells of 120 to 224 sites, with the screened hybrid HSE06, r²SCAN with 1/ε∞ of exact exchange (DD-r²SCAN), the middle-range hybrid HISS and plain r²SCAN. Each has its own band edges and its own curves, along the line between the two charges' minima. A small v is a vacancy. These missed their lab check: 20 in HSE06, mostly in GaN, were too large by 0.17 eV on average (53% of their mean), as an offset and not a factor, though changes within a host were good to 28%."], "members": [{"member": "(+1/0)", "note": "HSE06's and r²SCAN's rest on an extended curve.", "HSE06": 0.84, "DD-r²SCAN": 1.27, "HISS": 1.21, "r²SCAN": 0.69}, {"member": "(0/-1)", "note": "Its own record has further notes. r²SCAN's rests on an extended curve.", "HSE06": 1.18, "DD-r²SCAN": 1.23, "HISS": 1.22, "r²SCAN": 1.42}, {"member": "(-1/-2)", "note": "Its own record has further notes.", "HSE06": 1.52, "DD-r²SCAN": 1.98, "HISS": 1.96, "r²SCAN": 1.39}], "agreement": {"margin": 0.03, "all methods": {"on_each_member's_sign": {"agree": 3, "disagree": 0}, "on_each_pair's_order": {"agree": 1, "disagree": 1, "too_close_to_tell": 1}}, "DD-r²SCAN against HSE06": {"on_each_member's_sign": {"agree": 3, "disagree": 0}, "on_each_pair's_order": {"agree": 2, "disagree": 1}, "mean_difference": 0.313, "mean_absolute_difference_as_percent_of_the_mean_size": 26.6, "mean_absolute_difference_in_changes_between_members_as_percent_of_their_mean_size": 60.3}, "HISS against HSE06": {"on_each_member's_sign": {"agree": 3, "disagree": 0}, "on_each_pair's_order": {"agree": 2, "disagree": 0, "too_close_to_tell": 1}, "mean_difference": 0.283, "mean_absolute_difference_as_percent_of_the_mean_size": 24.0, "mean_absolute_difference_in_changes_between_members_as_percent_of_their_mean_size": 58.8}, "r²SCAN against HSE06": {"on_each_member's_sign": {"agree": 3, "disagree": 0}, "on_each_pair's_order": {"agree": 2, "disagree": 0, "too_close_to_tell": 1}, "mean_difference": -0.0133, "mean_absolute_difference_as_percent_of_the_mean_size": 14.7, "mean_absolute_difference_in_changes_between_members_as_percent_of_their_mean_size": 57.4}}}, {"quantity": "the classical barrier to capturing an electron, in eV, where the level is in the gap and the curves give one under 2.5", "methods_and_checks": ["DFT, in supercells of 120 to 224 sites, with the screened hybrid HSE06, r²SCAN with 1/ε∞ of exact exchange (DD-r²SCAN), the middle-range hybrid HISS and plain r²SCAN. Each has its own band edges and its own curves, along the line between the two charges' minima. A small v is a vacancy. These missed their lab check: half of 16 in HSE06 were 0.12 to 2.3 eV where the measured activation energy is under 0.09, so a high one doesn't show that the real capture is slow."], "members": [{"member": "(+1/0)", "note": "HSE06's is over 2.5."}, {"member": "(0/-1)", "note": "Its own record has further notes. DD-r²SCAN's, HISS's and r²SCAN's rest on an extended curve.", "HSE06": 0.04, "DD-r²SCAN": 0.06, "HISS": 0.01, "r²SCAN": 0.08}, {"member": "(-1/-2)", "note": "Its own record has further notes.", "HSE06": 0.2, "DD-r²SCAN": 0.2, "HISS": 0.22, "r²SCAN": 0.23}], "agreement": {"margin": 0.03, "all methods": {"on_each_member's_sign": {"agree": 1, "disagree": 0, "too_close_to_tell": 1}, "on_each_pair's_order": {"agree": 1, "disagree": 0}}, "DD-r²SCAN against HSE06": {"on_each_member's_sign": {"agree": 2, "disagree": 0}, "on_each_pair's_order": {"agree": 1, "disagree": 0}, "mean_difference": 0.01, "mean_absolute_difference_as_percent_of_the_mean_size": 8.3, "mean_absolute_difference_in_changes_between_members_as_percent_of_their_mean_size": 12.5}, "HISS against HSE06": {"on_each_member's_sign": {"agree": 1, "disagree": 0, "too_close_to_tell": 1}, "on_each_pair's_order": {"agree": 1, "disagree": 0}, "mean_difference": -0.005, "mean_absolute_difference_as_percent_of_the_mean_size": 20.8, "mean_absolute_difference_in_changes_between_members_as_percent_of_their_mean_size": 31.2}, "r²SCAN against HSE06": {"on_each_member's_sign": {"agree": 2, "disagree": 0}, "on_each_pair's_order": {"agree": 1, "disagree": 0}, "mean_difference": 0.035, "mean_absolute_difference_as_percent_of_the_mean_size": 29.2, "mean_absolute_difference_in_changes_between_members_as_percent_of_their_mean_size": 6.3}}}]}